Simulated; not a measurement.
{"formula": "La6Ge2SbTe3", "space_group": "C2/m", "property": "orbital make-up of the electronic states", "method": {"name": "r²SCAN+rVV10, with Löwdin's projections of the states", "program": "our DFT code", "known_error": "In our tests on 61 crystals, our DFT code and VASP agreed within 0.05 eV on a centre and 1 point on a share nine times in ten, but another choice of orbitals often changes a share by 10 to 60% of itself, and typically moves a centre by 0.1 eV, or by 0.3 for an early metal's d and 0.7 for a metal's p."}, "notes": ["Our DFT code projects the states on free atoms' orbitals, made orthogonal by Löwdin's method, and our own script averages over energy, so counts and shares are approximate.", "A shell's centre is the mean energy of the middle 80% of its filled states, over all its element's atoms, and its marks are the means around their 10% and 90% points. Its count includes its share of the bonds, so a formally empty shell has one too.", "Energies are from the Fermi level, and states are counted down to −12 eV, or −17 for La 5d, Ge 4s, Ge 4p, Sb 5s, Sb 5p, Te 5s and Te 5p. A shell may have gaps between its marks, so its centre is a mean and needn't be a level. Weight in a distant band can pull a mark far out, and the centre too.", "Densities of states are of both spins, and are converged to about 5%, except beside narrow peaks and in dips. Those at the Fermi level are averaged over about 0.1 eV, so beside a steep edge they take in its tail.", "The rest of the states lies in shells that aren't named, such as most elements' outer s, or in no orbital, as between the atoms. Most metals' empty p shells aren't projected on, so their neighbours' counts and shares take in part of that weight.", "The d shell of La is wide enough to take in part of the neighbours' states, so its weight in the filled states and at the Fermi level can be too high.", "The f shell of La is empty in the free atom, so its count is mixed in from other states, and its weight in the filled states and at the Fermi level depends much on the projection.", "These states are calculated without spin–orbit coupling, which would split Sb 5p and Te 5p."], "structure": {"cell": {"a": 19.842, "b": 4.516, "c": 9.146, "beta": 103.83}, "sites": [["La", "4i", 0.1669, 0, 0.1038], ["La", "4i", 0.1727, 0, 0.5693], ["La", "4i", 0.4914, 0, 0.75], ["Ge", "4i", 0.3329, 0, 0.6665], ["Sb", "2a", 0, 0, 0], ["Te", "2c", 0, 0, 0.5], ["Te", "4i", 0.3361, 0, 0.1667]], "relaxed_in": "r²SCAN+rVV10", "starting_structure": "a calculated one from the Alexandria database"}, "values": {"filled_shells": {"La 5d": {"electrons_per_atom": 2.0, "centre_eV": null, "lower_mark_eV": null, "upper_mark_eV": -0.8}, "La 4f": {"electrons_per_atom": 0.1, "centre_eV": -1.8, "lower_mark_eV": -4.7, "upper_mark_eV": -0.6}, "Ge 4s": {"electrons_per_atom": 1.4, "centre_eV": -7.53, "lower_mark_eV": -7.7, "upper_mark_eV": -7.1}, "Ge 4p": {"electrons_per_atom": 3.1, "centre_eV": -1.24, "lower_mark_eV": -2.0, "upper_mark_eV": -0.9}, "Sb 5s": {"electrons_per_atom": 1.5, "centre_eV": -9.08, "lower_mark_eV": -9.2, "upper_mark_eV": -8.8}, "Sb 5p": {"electrons_per_atom": 3.7, "centre_eV": -2.19, "lower_mark_eV": -3.2, "upper_mark_eV": -1.6}, "Te 5s": {"electrons_per_atom": 1.6, "centre_eV": -11.72, "lower_mark_eV": -11.9, "upper_mark_eV": -11.6}, "Te 5p": {"electrons_per_atom": 4.5, "centre_eV": -3.46, "lower_mark_eV": -4.2, "upper_mark_eV": -2.4}}, "states_at_the_fermi_level_per_eV_per_atom": 0.23, "mean_states_per_eV_per_atom_in_ranges_from_the_fermi_level": {"−1.5 to 0 eV": 0.61, "−0.3 to 0 eV": 0.19, "0 to 0.3 eV": 0.34, "0 to 1.5 eV": 0.7}, "shares_at_the_fermi_level_percent": {"La 5d": 75, "La 4f": 9, "Ge 4p": 6, "Te 5p": 4, "Sb 5p": 2, "the rest": 4}, "states_at_the_fermi_level_per_eV_per_atom_of_its_element": {"La 5d": 0.35, "La 4f": 0.041, "Ge 4s": 0.001, "Ge 4p": 0.085, "Sb 5s": 0.001, "Sb 5p": 0.057, "Te 5s": 0.001, "Te 5p": 0.042}}, "ground_state": {"method": "r²SCAN+rVV10", "program": "our DFT code", "energy_above_hull_meV_per_atom": 0, "magnetic_order": "none"}, "notes_on_the_results": {"notes": ["Part of La 5d lies far down, among the s bands, which pull its lower mark down to −7.4 eV, and can pull its centre too, which comes out at −2.48 eV, so neither is given as a value.", "Within 1.5 eV of the Fermi level the density of states, per eV and atom and averaged over about 0.1 eV, is highest (1.72) at −1.10 eV. It stays above half of that from −1.63 to −0.88 eV, which reaches beyond those 1.5 eV. Within 1.5 eV of the Fermi level it is lowest (0.057) at −0.60 eV."]}, "run_times": {"this_property": ["Our DFT code, r²SCAN+rVV10 single point with density of states (12 atoms, 256 k-points, 1,800-point k-mesh for the density of states): 2.3 min on 16 vCPUs (AMD EPYC)."]}}